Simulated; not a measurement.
{"property": "how strain changes a point defect's energies", "host": "B2 NiAl", "formula": "NiAl", "defect": "Mn on a site of Al", "symbol": "Mn_Al", "method": "Plane-wave PAW DFT, in a supercell of 128 sites with 6×6×6 k-points, Methfessel–Paxton smearing of 0.2 eV and the defect's own symmetry, at 0 K and without vibrations, dispersion or spin–orbit coupling. It started on that site and was rattled and relaxed, and no other site was searched. PBEsol relaxed the atoms to 0.005 eV/Å without strain, and to 0.01 at each strain of the series. r²SCAN and RPBE each moved the atoms again, without strain. Each method has its own lattice and elastic constants, and its cutoff's middle is 390 eV in PBEsol, 570 eV in r²SCAN and 390 eV in RPBE. Each relaxed cell was searched for lower electronic states of that symmetry. A strained one starts from the unstrained structure and magnetic order, so another form may come lower under strain. Dipoles come from the stress less the perfect supercell's, averaged over the defect's own symmetry.", "known_error": "On about 4×4×4 k-points the main method (PBEsol, or RPBE in Fe, Co and Ni) missed 63 measured volumes of solutes and vacancies in elemental metals by just over 25% of their mean size on average, with every clear sign right, which narrowly fails a mark that was set beforehand. It was worst in iron and for both vacancies that were checked, whose contractions came out about twice the measured ones. No compound was checked. The series' departures from straight lines depend on the k-mesh, and are unsure.", "definitions": "Strain and stress are positive in tension. The conventional cell's a lies along x and its b in the plane of x and y, and tensors are listed as xx, yy, zz, yz, xz and xy. The elastic dipole is minus the formation energy's slope in the strain, with the atoms' chemical potentials fixed. The relaxation volume is that energy's slope in the pressure, where 1 Å³ is 6.24 meV/GPa. It's the crystal's change of volume at a fixed number of sites. An atom's listed neighbours are only its nearest, and may leave out bonds that are over about a tenth longer. Under biaxial strain the crystal is a film on the named plane with a free face, and under uniaxial stress a bar along the named direction with free sides, both by linear elasticity.", "notes": [], "host_crystal": {"space_group": "Pm-3m", "a_b_c_Å": {"PBEsol": [2.862, 2.862, 2.862], "r²SCAN": [2.864, 2.864, 2.864], "RPBE": [2.916, 2.916, 2.916]}, "volume_per_atom_Å3": {"PBEsol": 11.72, "r²SCAN": 11.74, "RPBE": 12.4}, "bulk_modulus_GPa": {"PBEsol": 173, "r²SCAN": 176, "RPBE": 149}, "elastic_constants_in_PBEsol_GPa": {"C11": 225, "C12": 147, "C44": 128}}, "structure_in_PBEsol": {"point_group_within_0.04_Å": "m-3m", "in_words": "One Mn has 8 Ni at 2.49 Å, and lies on a site of Al, which in the perfect crystal has 8 neighbours at a mean 2.48 Å. The largest moments, in μB, are 3.19 on Mn, 0.12 on Ni, 0.12 on Ni and 0.12 on Ni.", "nearest_atoms_Å": ["Mn 0.00 0.00 0.00", "Ni -1.44 -1.44 -1.44", "Ni -1.44 -1.44 1.44", "Ni 1.44 -1.44 -1.44", "Ni 1.44 -1.44 1.44", "Ni -1.44 1.44 -1.44", "Ni 1.44 1.44 -1.44", "Ni -1.44 1.44 1.44", "Ni 1.44 1.44 1.44"]}, "change_in_the_cell's_moment_μB": {"PBEsol": 4.0, "r²SCAN": 4.7, "RPBE": 4.2}, "guest's_moment_μB": {"PBEsol": 3.2, "r²SCAN": 3.7, "RPBE": 3.4}, "Bader_charges_and_volumes_in_PBEsol": "Mn +0.43 e and 11.0 Å³; the perfect host's Al +1.74 e and 6.2 Å³; the perfect host's Ni -1.74 e and 17.2 Å³", "elastic_dipole_eV": {"PBEsol": [-0.2, -0.2, -0.2, 0.0, 0.0, 0.0], "r²SCAN": [1.2, 1.2, 1.2, 0.0, 0.0, 0.0], "RPBE": [0.7, 0.7, 0.7, 0.0, 0.0, 0.0]}, "relaxation_volume_Å3": {"PBEsol": -0.2, "r²SCAN": 1.1, "RPBE": 0.7}, "slopes_of_the_formation_energy": {"meV_per_%_of_biaxial_strain": {"(0 0 1)": {"PBEsol": 1, "r²SCAN": -9, "RPBE": -5}}, "meV_per_%_of_strain_under_uniaxial_stress": {"[1 0 0]": {"PBEsol": 0, "r²SCAN": -3, "RPBE": -1}}}, "agreement_of_the_methods": "Each of the defect's volumes and slopes has 3 methods. Of the 2 that aren't close to zero, they differ on the sign of 2 (the volume of the defect and the biaxial slope for the defect on (0 0 1)), and their range is a median 114% of the largest size.", "series_in_PBEsol": {"hydrostatic_pressure": {"volume_change_%": [-1.5, 0.0, 1.5], "pressure_GPa": [2.68, 0.0, -2.5], "defect": {"change_in_formation_energy_meV": [-3, 0, 2], "mean_distance_from_Mn_to_its_8_nearest_Ni_Å": [2.481, 2.494, 2.506]}}, "biaxial_strain_on_(0 0 1)": {"strain_%": [-2.0, -1.0, 0.0, 1.0, 2.0], "stress_GPa": [-3.42, -1.75, 0.0, 1.86, 3.87], "volume_change_per_unit_strain": 0.69, "defect": {"change_in_formation_energy_meV": [-20, -4, 0, -1, -9], "mean_distance_from_Mn_to_its_8_nearest_Ni_Å": [2.483, 2.488, 2.494, 2.5, 2.508]}}, "uniaxial_stress_along_[1 0 0]": {"strain_%": [-1.0, 0.0, 1.0], "stress_GPa": [-1.16, 0.0, 1.02], "volume_change_per_unit_strain": 0.21, "defect": {"change_in_formation_energy_meV": [-1, 0, -1], "mean_distance_from_Mn_to_its_8_nearest_Ni_Å": [2.492, 2.494, 2.496]}}}, "run_times": ["PBEsol relaxation, in the DFT code (128 atoms): 79 s on 32 vCPUs (Intel Xeon).", "PBEsol relaxation and search for lower states of the perfect supercell, in the DFT code (128 atoms): 56 s on 32 vCPUs (AMD EPYC).", "PBEsol relaxation and search for lower states, in the DFT code (128 atoms): 96 s on 32 vCPUs (AMD EPYC).", "PBEsol relaxations and searches for lower states under strain of the perfect supercell, in the DFT code, 3 runs (128 atoms): 116 to 393 s each on 32 vCPUs (AMD EPYC).", "PBEsol relaxations and searches for lower states under strain, in the DFT code, 3 runs (128 atoms): 220 to 696 s each on 32 vCPUs (AMD EPYC).", "r²SCAN relaxation and search for lower states of the perfect supercell, in the DFT code (128 atoms): 123 s on 32 vCPUs (AMD EPYC).", "r²SCAN relaxation and search for lower states, in the DFT code (128 atoms): 164 s on 32 vCPUs (AMD EPYC).", "RPBE relaxation and search for lower states of the perfect supercell, in the DFT code (128 atoms): 76 s on 32 vCPUs (AMD EPYC).", "RPBE relaxation and search for lower states, in the DFT code (128 atoms): 103 s on 32 vCPUs (AMD EPYC)."]}